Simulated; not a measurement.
{"formula": "Cu3VO4", "space_group": "I-42m", "property": "effective masses", "method": {"name": "r²SCAN without spin–orbit coupling or phonons, as the bare bands' conductivity masses, averaged over each edge's carriers at 300 K", "program": "The DFT code and BoltzTraP2 26.3.1"}, "notes": ["A carrier's mass is the harmonic mean over directions.", "The distance to the next band is the least at one k-point, among the states within 0.1 eV of the edge.", "Coordinates of k are in the reciprocal axes of the conventional cell.", "The remaining notes are on the crystal's structure and ground state.", "A real form can lie above another if it is made at high pressure or temperature. DFT can also misrank two forms, as r²SCAN puts rutile above anatase, and hcp Co above bcc.", "r²SCAN binds monovalent Cu in oxides too weakly against divalent Cu and the metal, by about 0.1 eV for each Cu atom in our test against measurement. So it makes Cu₂O unstable against CuO and Cu, though the real one is stable.", "r²SCAN puts Cu's and Ag's filled d levels too high, so such a compound's gap is typically 0.8 to 1.5 eV too narrow, and can close."], "caution": "Some of these results are doubtful; see the notes after them.", "values": {"electron_mass_mₑ": 0.61, "electron_masses_by_direction_mₑ": {"in the ab plane": 0.62, "along c": 0.59}, "electron_density_of_states_mass_mₑ": 0.6, "effective_density_of_conduction_states_at_300_K_per_cm3": 1.2e+19, "conduction_bottom_at": "Γ", "distance_to_the_next_conduction_band_eV": 0.39, "hole_mass_mₑ": 2.4, "hole_masses_by_direction_mₑ": {"in the ab plane": 2.6, "along c": 2.2}, "hole_density_of_states_mass_mₑ": 5.7, "effective_density_of_valence_states_at_300_K_per_cm3": 3.4e+20, "valence_top_at": "near k = (0.42, 0, 0)", "distance_to_the_next_valence_band_eV": 0.34}, "structure": {"cell": {"a": 4.534, "c": 8.929}, "sites": [["Cu", "2a", 0, 0, 0], ["Cu", "4d", 0, 0.5, 0.25], ["V", "2b", 0, 0, 0.5], ["O", "8i", 0.2242, 0.2242, 0.3866]], "relaxed_in": "r²SCAN", "starting_structure": "a calculated one from the Materials Project"}, "ground_state": {"method": "r²SCAN", "program": "dft", "energy_above_hull_meV_per_atom": 53, "magnetic_order": "none"}, "notes_on_the_results": {"notes": ["The gap of these bands, 0.43 eV, is well under HSE06's with spin–orbit coupling, 1.80, so their edges may be other states than the real ones, or have other shapes.", "The remaining notes are on the crystal's structure and ground state.", "Another structure of this formula, one built by analogy with a form of Ag₃VO₄, in space group C2/c, lies 24 meV per atom below the crystal."], "on_the_method": {"known_error": "These bands' gap is far from HSE06's, which our tests don't cover, and a light band's mass can then be off by a factor of two or more."}}, "run_times": {"this_property": ["r²SCAN single point with band energies, 3 runs (8 atoms, 245 k-points): from 10 s (bands at 66 k-points) to 20 s (bands at 294 k-points) on 4 vCPUs (AMD EPYC), summing to 42 s.", "r²SCAN single point with band energies, 2 runs (8 atoms, 245 k-points, bands at 320 k-points): 11 to 15 s each on 16 vCPUs.", "BoltzTraP2, band interpolation and Boltzmann transport (8 atoms, 5 bands, 431 irreducible k-points): 8 s on 4 vCPUs (AMD EPYC).", "Together these used 10 vCPU-minutes."]}}